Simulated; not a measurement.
{"formula": "Mg3Ag6Ga", "space_group": "P2_1/m", "property": "electric field gradients and quadrupole couplings", "method": {"name": "r²SCAN", "program": "dft", "known_error": "In our tests on 74 crystals, 83 quadrupole couplings of various elements lay typically 10% from the measured ones, and within 25% four times in five, though small ones can be far off."}, "notes": ["The gradients are for atoms at rest. Vzz is the tensor's principal value of largest size. A coupling is the size of eQVzz/h, for the isotope's tabulated quadrupole moment Q (Stone, IAEA, INDC(NDS)-0833, 2021). A site's number counts its element's sites in the structure's order."], "caution": "Some of these results are doubtful; see the notes after them.", "structure": {"cell": {"a": 7.833, "b": 4.731, "c": 10.078, "beta": 110.04}, "sites": [["Mg", "2e", 0.0511, 0.25, 0.3872], ["Mg", "2e", 0.2678, 0.25, 0.9895], ["Mg", "2e", 0.8545, 0.25, 0.7841], ["Ag", "2e", 0.1578, 0.25, 0.6833], ["Ag", "2e", 0.3653, 0.25, 0.2915], ["Ag", "2e", 0.5526, 0.25, 0.8698], ["Ag", "2e", 0.6635, 0.25, 0.1718], ["Ag", "2e", 0.7487, 0.25, 0.4808], ["Ag", "2e", 0.9686, 0.25, 0.0839], ["Ga", "2e", 0.4513, 0.25, 0.5854]], "relaxed_in": "r²SCAN", "starting_structure": "a calculated one from the Alexandria database"}, "values": {"sites": {"Mg1": {"Vzz_1e21_V_per_m2": 0.16, "asymmetry": 0.16, "isotope": "25Mg", "quadrupole_coupling_size_MHz": 0.766, "highest_NQR_line_MHz": 0.229}, "Mg2": {"Vzz_1e21_V_per_m2": null}, "Mg3": {"Vzz_1e21_V_per_m2": 0.15, "asymmetry": 0.43, "isotope": "25Mg", "quadrupole_coupling_size_MHz": 0.732, "highest_NQR_line_MHz": 0.212}, "Ag1": {"Vzz_1e21_V_per_m2": 1.95, "asymmetry": 0.58}, "Ag2": {"Vzz_1e21_V_per_m2": -2.34, "asymmetry": 0.51}, "Ag3": {"Vzz_1e21_V_per_m2": 2.22, "asymmetry": 0.79}, "Ag4": {"Vzz_1e21_V_per_m2": null}, "Ag5": {"Vzz_1e21_V_per_m2": -2.54, "asymmetry": 0.75}, "Ag6": {"Vzz_1e21_V_per_m2": 1.3, "asymmetry": 0.95}, "Ga": {"Vzz_1e21_V_per_m2": -2.81, "asymmetry": 0.39, "Vzz_axis": "at 41° to its shortest bond (to Ag)", "isotope": "69Ga", "quadrupole_coupling_size_MHz": 11.6, "highest_NQR_line_MHz": 5.95}}}, "ground_state": {"method": "r²SCAN", "program": "dft", "energy_above_hull_meV_per_atom": 17, "magnetic_order": "none"}, "notes_on_the_results": {"notes": ["In 10²¹ V/m², Vzz comes out as −0.1 (asymmetry 0.00) at Mg2 and +0.64 (asymmetry 0.10) at Ag4. That isn't given as a value, since it changes much with the k-points.", "By Löwdin's projections, Ga's p orbital along the axis of Vzz holds 1.08 electrons, and the two across it 0.90 each on average. These counts move charge from anions to cations, so they compare only between sites with like neighbours, and to about 0.03 electron. In our tests an imbalance of under 0.2 electron followed the gradient poorly.", "At Mg1, Mg3, Ag1, Ag2, Ag3, Ag5 and Ag6, a coarser mesh of k-points may change the gradient by up to a quarter, or by 0.04 × 10²¹ V/m² where it is small.", "Where the asymmetry is near 1, Vzz's sign and axis say little."]}, "run_times": {"this_property": ["r²SCAN single point with electric field gradients, 2 runs (20 atoms): 43 s (270 k-points) and 76 s (528 k-points) on 16 vCPUs (Intel Xeon).", "r²SCAN single point (20 atoms, 270 k-points): 72 s on 16 vCPUs (Intel Xeon).", "Together these used 51 vCPU-minutes."]}}